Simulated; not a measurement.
{"material": "amorphous Fe₇₁B₂₁Si₈", "nominal_atomic_percent": {"B": 21.0, "Fe": 71.0, "Si": 8.0}, "how_its_cells_were_made": "The learned potential PET-OMat-S 1.0 cooled 4 melts of about 100 atoms (starting temperature 2500 to 2700 K) at 69 to 74 K/ps, with its pressure corrected to DFT's, to 45% of their starting temperature, and then to 300 K in a few ps. VASP, in r²SCAN at one k-point, with collinear spin from a ferromagnetic start, then relaxed each glass's atoms and volume at 0 K. So fast a quench leaves more disorder than a real glass has, and the composition may really crystallise or unmix.", "cell": "Number 3 of 4. One cell's values scatter about the glass's.", "atoms_in_the_cell": {"B": 20, "Fe": 69, "Si": 8}, "structure": {"method": "A learned potential's quench, relaxed in r²SCAN by VASP.", "cubic_cell_side_angstrom": 10.059, "positions_angstrom": {"B": [[6.97, 1.05, 9.8], [8.21, 3.72, 3.48], [6.91, 6.0, 7.56], [3.27, 9.9, 9.95], [0.13, 3.82, 2.02], [5.2, 6.28, 8.23], [4.44, 3.52, 9.93], [2.95, 6.7, 5.49], [7.33, 5.7, 1.11], [4.79, 2.55, 6.84], [6.54, 0.16, 4.23], [3.16, 6.3, 2.1], [9.59, 1.82, 8.4], [0.75, 7.48, 8.11], [8.67, 2.71, 7.1], [0.91, 10.05, 2.58], [7.23, 2.47, 2.64], [5.96, 0.04, 8.53], [3.13, 2.12, 2.93], [2.35, 4.68, 7.92]], "Fe": [[7.3, 7.79, 1.57], [1.69, 6.06, 3.86], [2.18, 8.91, 8.39], [9.89, 1.06, 6.43], [9.45, 0.1, 4.15], [0.08, 3.34, 10.05], [1.43, 2.01, 1.6], [6.17, 4.25, 2.86], [6.66, 6.97, 9.54], [7.83, 6.94, 5.66], [4.45, 4.36, 7.88], [1.59, 1.14, 4.09], [7.82, 9.52, 5.94], [3.69, 8.13, 1.1], [2.45, 3.58, 9.64], [7.97, 5.92, 3.08], [8.72, 7.31, 7.81], [3.73, 7.65, 3.74], [6.04, 2.46, 0.96], [9.66, 5.94, 1.42], [3.93, 0.5, 8.04], [7.63, 8.53, 3.71], [0.95, 6.36, 6.3], [5.27, 6.36, 1.78], [1.69, 8.76, 4.46], [9.31, 9.08, 1.95], [3.04, 10.05, 2.33], [7.33, 0.46, 2.07], [6.31, 8.22, 7.41], [9.66, 7.84, 9.94], [0.73, 5.51, 8.87], [0.57, 3.47, 7.61], [3.53, 1.98, 5.36], [5.69, 8.54, 5.18], [1.33, 9.64, 0.57], [8.16, 3.85, 1.38], [2.97, 6.63, 7.7], [9.71, 7.41, 3.89], [9.35, 2.02, 2.7], [6.1, 4.65, 9.78], [5.51, 2.14, 8.73], [1.51, 1.3, 8.95], [5.15, 3.61, 5.1], [5.43, 9.08, 2.76], [3.63, 8.52, 6.37], [7.61, 9.16, 9.6], [8.45, 5.35, 9.31], [3.86, 5.72, 9.98], [7.21, 2.07, 4.66], [5.32, 10.04, 0.52], [1.45, 7.8, 2.21], [6.68, 3.5, 7.08], [9.88, 9.59, 8.27], [5.68, 0.8, 6.22], [7.26, 4.72, 5.11], [2.85, 4.64, 5.91], [1.76, 4.94, 1.46], [9.32, 2.93, 5.09], [9.12, 0.98, 0.23], [7.88, 2.91, 9.13], [5.05, 6.17, 6.12], [3.95, 5.28, 3.84], [8.82, 4.87, 6.95], [4.5, 8.25, 8.97], [7.72, 0.92, 7.77], [3.87, 3.84, 1.9], [5.19, 1.63, 3.14], [1.64, 3.66, 3.51], [3.63, 1.72, 0.67]], "Si": [[1.43, 2.8, 5.62], [6.01, 6.63, 3.96], [9.68, 5.16, 4.66], [3.92, 9.99, 4.5], [9.93, 8.54, 6.08], [1.88, 7.1, 0.0], [2.07, 0.3, 6.37], [2.88, 2.62, 7.56]]}}, "density": {"method": "The volume that VASP's r²SCAN gave after the learned potential's quench.", "known_error": "Against 31 measured amorphous metals it was 3% high on average, and its root-mean-square error in a change was 9%.", "g_per_cm3": 7.01}}